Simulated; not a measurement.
{"material": "amorphous SiO₂/largely crystalline HfO₂ with an oxide layer of 50% Ba and 50% Nb", "family": "dipole layers between amorphous silica and largely crystalline hafnia", "design": {"dopant": "Ba", "codopant": "Nb", "share": 50}, "added_cations_1e14_per_cm2": {"Ba": 3.63, "Nb": 3.63}, "method": "Learned potentials made this structure. NEP89 quenched the two films, and PET-MAD relaxed them, and then, with every mass set to 25 u, melted the middle of the stack at 5000 K, held it at 3200 K for 4.5 ps, cooled it to 1400 K in 9 ps and then to 100 K, and relaxed it. r²SCAN at 500 eV (PAW, Γ point, dipole correction) then relaxed it for up to 12 steps, towards 0.12 eV/Å. Atoms tagged 0 stayed where the potentials put them, and those tagged 2 moved as one body. The undoped stacks' and crystalline oxides' values were calculated beforehand in the DFT code, with the same PAW files. A threshold shift is the vacuum step of a blank, which is the same stack with a layer of HfO₂, less this stack's.", "check_against_measurements": "This method missed its check: for six elements, differences between mean shifts were 0.32 V off, where 0.25 was allowed and predicting no change gives 0.44. That supports a large change's direction, and not its size. The other quantities are unchecked. No measured shift was compared for Ba. No measured shift was compared for Nb.", "limits": "There is no silicon channel, gate metal or fixed charge, and the layer was put at the interface by hand. The potentials have no explicit long-range electrostatics. PET-MAD's energies favour large dipoles more than r²SCAN's do, so it probably exaggerates differences between layers. The slab's free faces can set its gap. The melt's height is fixed by an assumed volume for each oxide, which the added thickness mostly repeats.", "note": "This is one small glass. Its step scatters from glass to glass by 0.6 to 1.2 V, depending on the layer, so only the mean of many is a prediction. A state's shares are as the DFT code divides it among the atoms, and another division would give other shares.", "zero_of_the_shifts": "The blank only adds HfO₂ to HfO₂, which should shift nothing, yet its vacuum step lies 0.26 ± 0.05 V from that of the stack with no layer, for an unknown cause. So the zero of these shifts is unsure by about that much, and those from the blank were mostly more negative than the measured ones.", "threshold_shift_of_all_cells_V": {"mean": -0.804, "standard_error": 0.074, "cells": 128, "mean_from_the_stack_with_no_layer": -0.539}, "r2SCAN": {"vacuum_step_hafnia_less_silica_eV": -0.229, "slab_gap_eV": 3.362, "highest_filled_state_shares": {"O": 0.95, "Si": 0.0, "Hf": 0.04, "Ba": 0.0, "Nb": 0.0}, "lowest_empty_state_shares": {"O": 0.32, "Si": 0.0, "Hf": 0.02, "Ba": 0.01, "Nb": 0.64}, "threshold_shift_V": -1.667, "largest_force_left_eV_per_angstrom": 0.083, "dopants": {"Ba": {"effective_coordination_number": 6.27, "oxygen_bond_angstrom": 2.767, "share_of_its_oxygens_on_Si": 0.6, "share_of_its_oxygens_on_Hf": 0.35}, "Nb": {"effective_coordination_number": 5.17, "oxygen_bond_angstrom": 1.952, "share_of_its_oxygens_on_Si": 0.2, "share_of_its_oxygens_on_Hf": 0.65}}, "Si_O_Si_bridges": 43, "oxygens_on_one_Si": 10, "O_O_bonds": 0}, "structure_from_the_learned_potentials": {"cell_angstrom": [10.5, 10.5, 30.0], "elements": "O O O O Si Si O Si Si Si Si O O Si O O O O Si O O O Si O O O Si Si O Si Si Si Si O O O O Si O O O Si O Si O O O O Si O O O O O O Si Si O Si O O O O O Si O O O O Si O O Hf O O O O O O O O O O O O O O Hf O Hf O Hf O O Hf O O O O O Hf Hf O Hf O O O O O Hf O Hf Hf Hf O Hf O Hf O Hf O O O O O O Hf Hf Hf O Hf O O O Hf Hf Hf O O O O Hf Hf O O O O Ba O O O O O O Ba O Nb Nb O O Nb O Ba O Nb Ba", "tags": "1110011010111111010010010010010001010111011110111000001101001110101001011121111211222112221122121211212122222221122212121212111222121121211211121111111111111111111111", "positions_angstrom": [[2.47, 2.444, 12.553], [2.033, 2.747, 17.303], [1.057, 3.221, 10.583], [1.158, 9.436, 7.495], [10.282, 9.322, 8.301], [7.74, 5.849, 12.06], [4.183, 10.42, 11.067], [3.871, 9.848, 6.809], [2.258, 3.854, 13.417], [7.702, 5.45, 6.76], [3.558, 0.371, 9.638], [5.132, 7.272, 11.375], [3.409, 4.887, 13.116], [10.229, 8.436, 13.873], [5.161, 0.349, 13.526], [2.15, 3.518, 14.997], [6.388, 6.367, 6.561], [5.864, 8.223, 13.712], [8.786, 3.986, 9.153], [4.925, 8.612, 6.639], [10.163, 4.799, 9.236], [4.45, 1.598, 9.13], [5.206, 7.167, 7.322], [0.48, 0.884, 11.905], [5.641, 7.363, 8.887], [8.546, 9.056, 5.721], [6.295, 8.182, 12.154], [4.771, 2.083, 7.617], [7.656, 3.997, 6.026], [1.086, 4.684, 9.927], [1.164, 9.407, 5.883], [3.706, 4.853, 8.217], [9.131, 0.048, 6.124], [4.692, 5.036, 9.517], [3.899, 6.18, 7.282], [1.221, 5.838, 11.07], [9.299, 10.493, 7.754], [0.246, 5.715, 12.346], [8.212, 3.276, 10.472], [7.205, 5.435, 13.524], [9.624, 7.906, 7.84], [9.89, 10.31, 11.332], [7.73, 7.47, 12.007], [7.872, 2.121, 11.589], [6.506, 9.64, 11.561], [0.422, 7.996, 5.475], [2.149, 1.002, 10.06], [6.79, 5.451, 10.81], [5.565, 6.27, 10.108], [3.931, 3.467, 7.385], [6.352, 2.299, 7.485], [4.395, 0.877, 6.574], [0.125, 0.099, 5.417], [2.744, 9.601, 5.624], [8.598, 0.746, 11.082], [1.574, 1.877, 11.298], [9.46, 7.758, 6.205], [0.418, 7.035, 13.226], [7.792, 2.586, 6.831], [8.871, 6.288, 5.984], [0.713, 4.42, 13.203], [9.257, 5.398, 11.863], [9.708, 9.261, 12.554], [8.246, 1.367, 5.842], [5.505, 0.349, 11.936], [8.867, 2.793, 8.042], [5.212, 6.035, 15.526], [2.251, 5.004, 8.916], [7.91, 5.144, 8.366], [2.83, 3.892, 16.45], [3.472, 9.816, 8.397], [10.344, 9.539, 9.936], [10.372, 0.564, 20.545], [3.159, 7.604, 18.611], [1.461, 9.442, 24.58], [9.538, 9.498, 17.064], [0.561, 6.935, 17.653], [6.949, 2.784, 16.222], [8.303, 5.941, 20.955], [6.704, 5.943, 24.583], [3.242, 9.338, 20.927], [5.665, 9.902, 20.16], [1.776, 7.691, 22.763], [9.519, 9.446, 24.53], [9.516, 5.95, 24.537], [4.844, 0.765, 16.279], [8.402, 2.338, 20.98], [5.556, 0.694, 24.151], [4.306, 4.201, 22.57], [8.148, 5.947, 23.061], [8.365, 9.605, 20.972], [4.36, 7.632, 20.351], [4.306, 0.694, 22.565], [7.032, 4.196, 22.767], [6.944, 6.851, 15.066], [7.031, 0.695, 22.767], [0.295, 6.148, 20.366], [4.262, 5.954, 24.528], [5.622, 7.126, 18.609], [9.102, 0.7, 19.034], [5.56, 4.195, 24.154], [4.102, 0.608, 20.399], [7.03, 7.695, 22.769], [7.14, 5.798, 19.236], [1.779, 0.694, 22.763], [9.558, 0.695, 22.577], [9.518, 2.445, 24.532], [6.705, 9.445, 24.583], [1.777, 4.197, 22.757], [2.894, 9.443, 23.047], [4.263, 9.446, 24.52], [7.246, 0.762, 20.232], [9.592, 7.779, 20.501], [0.314, 0.693, 24.158], [9.557, 4.197, 22.578], [5.556, 7.694, 24.155], [3.214, 4.314, 19.26], [0.314, 4.194, 24.158], [8.095, 5.998, 16.453], [0.311, 7.692, 24.161], [9.761, 1.628, 16.41], [1.46, 5.94, 24.581], [0.427, 9.175, 20.343], [1.461, 2.447, 24.574], [2.982, 6.274, 20.848], [0.494, 2.557, 20.627], [4.776, 3.886, 20.49], [2.897, 5.945, 23.05], [8.146, 9.445, 23.059], [4.263, 2.446, 24.519], [9.726, 4.237, 20.373], [6.705, 2.445, 24.578], [1.694, 0.807, 19.342], [5.637, 5.73, 20.666], [8.148, 2.445, 23.057], [9.364, 7.5, 17.028], [2.895, 2.446, 23.045], [6.839, 1.085, 18.221], [7.334, 0.044, 15.6], [9.559, 7.692, 22.577], [8.442, 7.455, 18.824], [1.856, 5.998, 19.006], [4.446, 7.19, 16.996], [4.306, 7.693, 22.567], [8.512, 4.397, 18.875], [6.22, 1.747, 11.521], [4.108, 1.768, 18.681], [1.787, 10.414, 16.735], [4.375, 3.423, 16.311], [0.736, 4.21, 18.89], [8.111, 2.662, 13.059], [6.275, 8.319, 16.325], [9.009, 7.861, 14.822], [5.91, 4.016, 18.677], [3.144, 7.425, 13.583], [0.954, 9.072, 14.651], [8.512, 0.556, 17.09], [5.638, 2.529, 17.49], [3.868, 8.756, 15.8], [2.814, 5.471, 16.907], [5.55, 9.929, 15.319], [5.715, 2.074, 20.725], [5.571, 3.299, 13.939], [3.134, 2.476, 20.972], [1.977, 2.729, 19.271], [9.222, 3.746, 15.218]]}, "structure_after_r2SCAN": {"cell_angstrom": [10.5, 10.5, 30.0], "elements": "O O O O Si Si O Si Si Si Si O O Si O O O O Si O O O Si O O O Si Si O Si Si Si Si O O O O Si O O O Si O Si O O O O Si O O O O O O Si Si O Si O O O O O Si O O O O Si O O Hf O O O O O O O O O O O O O O Hf O Hf O Hf O O Hf O O O O O Hf Hf O Hf O O O O O Hf O Hf Hf Hf O Hf O Hf O Hf O O O O O O Hf Hf Hf O Hf O O O Hf Hf Hf O O O O Hf Hf O O O O Ba O O O O O O Ba O Nb Nb O O Nb O Ba O Nb Ba", "tags": "1110011010111111010010010010010001010111011110111000001101001110101001011121111211222112221122121211212122222221122212121212111222121121211211121111111111111111111111", "positions_angstrom": [[2.481, 2.407, 12.497], [2.093, 2.593, 17.244], [1.027, 3.174, 10.54], [1.158, 9.436, 7.495], [10.282, 9.322, 8.301], [7.762, 5.809, 12.018], [4.189, 10.406, 11.055], [3.871, 9.848, 6.809], [2.27, 3.802, 13.378], [7.702, 5.45, 6.76], [3.564, 0.365, 9.636], [5.149, 7.234, 11.37], [3.401, 4.851, 13.064], [10.234, 8.369, 13.839], [5.174, 0.283, 13.502], [2.196, 3.422, 14.944], [6.388, 6.367, 6.561], [5.915, 8.166, 13.69], [8.786, 3.986, 9.153], [4.925, 8.612, 6.639], [10.168, 4.789, 9.204], [4.45, 1.598, 9.13], [5.206, 7.167, 7.322], [0.49, 0.839, 11.897], [5.641, 7.363, 8.887], [8.546, 9.056, 5.721], [6.328, 8.141, 12.132], [4.771, 2.083, 7.617], [7.656, 3.997, 6.026], [1.083, 4.649, 9.91], [1.164, 9.407, 5.883], [3.706, 4.853, 8.217], [9.131, 0.048, 6.124], [4.699, 5.028, 9.504], [3.899, 6.18, 7.282], [1.232, 5.784, 11.06], [9.299, 10.493, 7.754], [0.25, 5.65, 12.328], [8.21, 3.248, 10.452], [7.226, 5.384, 13.47], [9.624, 7.906, 7.84], [9.891, 10.272, 11.328], [7.756, 7.429, 11.954], [7.883, 2.082, 11.565], [6.512, 9.595, 11.524], [0.422, 7.996, 5.475], [2.142, 0.973, 10.033], [6.809, 5.422, 10.766], [5.579, 6.253, 10.096], [3.931, 3.467, 7.385], [6.352, 2.299, 7.485], [4.395, 0.877, 6.574], [0.125, 0.099, 5.417], [2.744, 9.601, 5.624], [8.611, 0.714, 11.05], [1.563, 1.842, 11.269], [9.46, 7.758, 6.205], [0.415, 6.976, 13.184], [7.792, 2.586, 6.831], [8.871, 6.288, 5.984], [0.717, 4.354, 13.181], [9.271, 5.338, 11.816], [9.701, 9.219, 12.538], [8.246, 1.367, 5.842], [5.52, 0.307, 11.92], [8.867, 2.793, 8.042], [5.247, 5.911, 15.45], [2.251, 5.004, 8.916], [7.91, 5.144, 8.366], [2.882, 3.745, 16.403], [3.472, 9.816, 8.397], [10.352, 9.509, 9.931], [10.476, 0.387, 20.473], [3.22, 7.449, 18.552], [1.58, 9.272, 24.506], [9.615, 9.348, 17.002], [0.62, 6.746, 17.568], [6.991, 2.656, 16.127], [8.402, 5.763, 20.876], [6.823, 5.774, 24.509], [3.366, 9.17, 20.852], [5.786, 9.763, 20.047], [1.895, 7.522, 22.69], [9.638, 9.277, 24.457], [9.634, 5.781, 24.464], [4.888, 0.638, 16.25], [8.52, 2.186, 20.896], [5.675, 0.524, 24.078], [4.425, 4.031, 22.496], [8.267, 5.777, 22.987], [8.487, 9.455, 20.889], [4.447, 7.452, 20.281], [4.425, 0.524, 22.492], [7.151, 4.026, 22.694], [6.974, 6.759, 15.043], [7.15, 0.525, 22.693], [0.38, 5.986, 20.286], [4.381, 5.784, 24.455], [5.69, 6.94, 18.526], [9.212, 0.563, 18.948], [5.679, 4.026, 24.081], [4.216, 0.44, 20.329], [7.149, 7.526, 22.696], [7.23, 5.636, 19.162], [1.898, 0.524, 22.689], [9.677, 0.525, 22.503], [9.637, 2.275, 24.458], [6.824, 9.276, 24.509], [1.896, 4.028, 22.684], [3.013, 9.273, 22.973], [4.382, 9.276, 24.446], [7.354, 0.615, 20.147], [9.685, 7.615, 20.435], [0.432, 0.524, 24.084], [9.676, 4.028, 22.504], [5.675, 7.525, 24.082], [3.299, 4.147, 19.191], [0.433, 4.024, 24.085], [8.129, 5.88, 16.396], [0.43, 7.522, 24.088], [9.84, 1.463, 16.29], [1.579, 5.77, 24.508], [0.524, 8.998, 20.242], [1.58, 2.277, 24.501], [3.082, 6.095, 20.775], [0.602, 2.384, 20.581], [4.87, 3.729, 20.42], [3.016, 5.775, 22.976], [8.265, 9.276, 22.986], [4.382, 2.276, 24.446], [9.798, 4.051, 20.299], [6.824, 2.275, 24.505], [1.795, 0.642, 19.274], [5.738, 5.57, 20.602], [8.267, 2.275, 22.984], [9.436, 7.356, 16.978], [3.014, 2.277, 22.971], [6.942, 0.959, 18.136], [7.375, -0.117, 15.56], [9.678, 7.522, 22.503], [8.522, 7.303, 18.761], [1.932, 5.829, 18.952], [4.483, 7.055, 16.946], [4.424, 7.524, 22.494], [8.596, 4.234, 18.79], [6.237, 1.702, 11.498], [4.195, 1.624, 18.615], [1.846, 10.315, 16.668], [4.423, 3.281, 16.26], [0.815, 4.037, 18.832], [8.135, 2.614, 13.029], [6.293, 8.198, 16.301], [9.026, 7.769, 14.777], [5.995, 3.862, 18.605], [3.145, 7.384, 13.542], [0.983, 8.995, 14.584], [8.601, 0.414, 17.017], [5.704, 2.378, 17.424], [3.908, 8.638, 15.743], [2.864, 5.315, 16.865], [5.584, 9.81, 15.28], [5.824, 1.922, 20.645], [5.592, 3.274, 13.904], [3.244, 2.308, 20.901], [2.063, 2.566, 19.227], [9.268, 3.64, 15.22]]}, "run_times": ["melt and quench of 2 cells with the learned potential PET-MAD, 64 runs (166 atoms): 2,887 to 5,037 s each on 4 vCPUs (AMD EPYC, Intel Xeon).", "r²SCAN relaxation, 128 runs (166 atoms): 111 to 1,310 s each on 16 vCPUs (AMD EPYC, Intel Xeon).", "HSE06 single point, 4 runs (166 atoms): 377 to 458 s each on 16 vCPUs (AMD EPYC)."]}